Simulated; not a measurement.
{"formula": "Ca2Pt3AuAl4", "space_group": "P-4m2", "property": "Mössbauer parameters", "of": {"nucleus": "197Au"}, "method": {"name": "r²SCAN", "program": "dft", "known_error": "Those of linear gold(I) were 11 to 38% too small, and those of square-planar gold(III) up to 1.9 mm/s off, most of all where the measured one is near zero."}, "notes": ["Spin–orbit coupling is left out, which can move the gradients at and beside Pt and Au. In our tests it moved some heavy elements' by next to nothing, and Bi's in Bi₂Se₃ by over half.", "The line was fitted to shifts from −1.47 to +2.45 mm/s, so one outside that range may be further off."], "structure": {"cell": {"a": 4.333, "c": 10.166}, "sites": [["Ca", "2g", 0, 0.5, 0.2476], ["Pt", "1a", 0, 0, 0], ["Pt", "2g", 0, 0.5, 0.629], ["Au", "1b", 0.5, 0.5, 0], ["Al", "1c", 0.5, 0.5, 0.5], ["Al", "1d", 0, 0, 0.5], ["Al", "2g", 0, 0.5, 0.871]], "relaxed_in": "r²SCAN", "starting_structure": "a calculated one from the Alexandria database"}, "values": {"sites": {"Au": {"isomer_shift_mm_per_s": null, "quadrupole_splitting_mm_per_s": 1.64, "Vzz_1e21_V_per_m2": 15.5, "asymmetry": 0, "Vzz_axis": "along c"}}}, "ground_state": {"method": "r²SCAN", "program": "dft", "energy_above_hull_meV_per_atom": 41, "magnetic_order": "none"}, "notes_on_the_results": {"notes": ["The parameters are for atoms at rest. Velocities are for the γ ray of 77.3 keV. The splitting has the sign of eQVzz, for the ground level's tabulated quadrupole moment Q of +547 mb (Stone, IAEA, INDC(NDS)-0833, 2021).", "At Au the isomer shift comes out as +4.54 mm/s.", "By Löwdin's projections in the DFT code, Au's d orbitals hold 9.60 electrons, and dxy + dx²−y² − (dxz + dyz)/2 − dz² is −0.01, with z along the axis of Vzz. These counts move charge from anions to cations, so they compare only between sites with like neighbours, and to about 0.03 electron. A positive imbalance makes Vzz more positive, but uneven p orbitals, which aren't counted, often outweigh it.", "The isomer shift is against a source in Pt, from the density at the nucleus by a straight line that is fitted to the measured shifts of 12 sites. It misses those by nearly a fifth of their range, so the shift isn't given as a value."]}, "run_times": {"this_property": ["r²SCAN single point with electric field gradients (10 atoms, 2,048 k-points): 3.3 min on 4 vCPUs (Intel Xeon).", "r²SCAN single point with electric field gradients on a coarser k-mesh as a check (10 atoms, 968 k-points): 84 s on 4 vCPUs (Intel Xeon).", "r²SCAN single point (10 atoms, 486 k-points): 33 s on 4 vCPUs (AMD EPYC).", "Together these used 21 vCPU-minutes."]}}